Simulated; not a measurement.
{"formula": "KFe2PdCl8", "space_group": "C2/m", "property": "magnetic ground state among collinear orders", "method": {"name": "r²SCAN+U+rVV10 (U = 2.5 eV on Fe)", "program": "dft", "known_error": "On oxides and halides with a U in our tests, it told rightly whether a magnet has a net moment or is an antiferromagnet in 158 of 184, missed measured ordered moments by 0.3 μB on average, and gave an order to 10 of 11 that really have none. Its competing phases and elements may have used any of our builds. Put on one zero, their energies agreed within 0.13 meV per atom in nine of ten, but about one magnetic run in fifty ended in another state."}, "notes": ["The moments are spins alone, and a site's is that within a sphere whose radius is about 0.4 of its atom's shortest bond.", "A label such as Cl1 counts that element's sites, in the structure's order."], "caution": "Some of these results are doubtful; see the notes after them.", "structure": {"cell": {"a": 12.666, "b": 6.679, "c": 7.989, "beta": 111.27}, "sites": [["K", "2a", 0, 0, 0], ["Fe", "4i", 0.1935, 0, 0.6619], ["Pd", "2d", 0, 0.5, 0.5], ["Cl", "4i", 0.1841, 0, 0.3828], ["Cl", "4i", 0.3699, 0, 0.8464], ["Cl", "8j", 0.0983, 0.2543, 0.7262]], "relaxed_in": "r²SCAN+U+rVV10 (U = 2.5 eV on Fe)", "starting_structure": "a calculated one from the Alexandria database"}, "values": {"magnetic_order": "antiferromagnetic", "kind_of_order_is_decided_in_this_method": true, "net_moment_μB_per_formula_unit": 0.0, "site_moments_μB": {"Fe": [3.83, -3.83], "Pd": [0.49, -0.49], "Cl1": [0.14, -0.14], "Cl2": [0.14, -0.14], "Cl3": [0.08, -0.08]}, "list_of_orders": [{"order": "the ground state's order (spins opposed in none of the Fe–Fe pairs at 4.64 Å, all at 4.75 Å and none at 6.07 Å)", "energy_meV_per_magnetic_atom": -5.1}, {"order": "spins opposed in none of the Fe–Fe pairs at 4.64 Å, none at 4.75 Å and all at 6.07 Å", "energy_meV_per_magnetic_atom": -4.9}, {"order": "spins opposed in none of the Fe–Fe pairs at 4.64 Å, all at 4.75 Å and all at 6.07 Å", "energy_meV_per_magnetic_atom": -4.9}, {"order": "parallel spins on Fe with Pd opposed", "energy_meV_per_magnetic_atom": 0}, {"order": "spins opposed in all of the Fe–Fe pairs at 4.64 Å, half at 4.75 Å and half at 6.07 Å", "energy_meV_per_magnetic_atom": 49}]}, "ground_state": {"method": "r²SCAN+U+rVV10", "program": "dft", "energy_above_hull_meV_per_atom": 102}, "notes_on_the_results": {"notes": ["By their coarse meshes of k-points, the list's energies can be several meV off.", "Spins are parallel out to 4.64 Å, and opposed in all of the Fe–Fe pairs at 4.75 Å and in none at 6.06 Å.", "This is the lowest state found from 28 collinear starts. The list's distances and energies, per Fe, are from rougher runs with fewer k-points, on the structure relaxed from parallel spins. With the two compared states relaxed and with the full k-points, this state lies 5.3 meV per Fe below the state whose large Fe spins are parallel. The list leaves out further states, from +53 up.", "The crystal has moments on Pd, which has no U, and in our tests on such compounds the gap in r²SCAN+U+rVV10 was typically a third of HSE06's."]}}